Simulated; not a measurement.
{"formula": "Fe2Co4Zn2C", "space_group": "I4/mmm", "property": "Bader charges", "method": {"name": "r²SCAN, with Bader's analysis of the density", "program": "our DFT code", "known_error": "In our tests on over 100 crystals, our DFT code's and VASP's mean charges of an element differed by 0.01 e in the median, and by about 0.3 e at most, in perchlorates, where our DFT code's match a calculation with all the electrons."}, "notes": ["A Bader charge is not an oxidation state: in a salt it's usually smaller, and in an alloy it also counts how the atoms share the space.", "Our own script averages the atoms' charges, and gives any maximum of the density on a bond between two like atoms of a non-metal or metalloid to those atoms.", "Electrons between the atoms, as in an electride, count as an atom's unless the density has a maximum there.", "The remaining notes are on the crystal's structure and ground state.", "r²SCAN puts the magnetic metals Cr, Fe and Co too low in energy beside many of their compounds, so one that has been made can seem unstable, most of all where that element is among its competing phases.", "r²SCAN can give a metal moments that are too large, or that the real one lacks, and can choose the wrong order."], "values": {"mean_charges_e": {"Fe": 0.37, "Co": 0.03, "Zn": 0.2, "C": -1.25}, "mean_basin_volumes_Å3": {"Fe": 10.7, "Co": 11.5, "Zn": 11.7, "C": 8.5}}, "structure": {"cell": {"a": 5.557, "c": 6.417}, "sites": [["Fe", "4e", 0, 0, 0.2956], ["Co", "8h", 0.2443, 0.2443, 0], ["Zn", "4d", 0, 0.5, 0.25], ["C", "2a", 0, 0, 0]], "relaxed_in": "r²SCAN", "starting_structure": "a calculated one from the Alexandria database"}, "ground_state": {"method": "r²SCAN", "program": "our DFT code", "energy_above_hull_meV_per_atom": 147, "magnetic_order": "ferromagnetic"}, "run_times": {"this_property": ["Our DFT code, r²SCAN single point with Bader charges (9 atoms, 10×10×10 k-mesh, spin-polarised): 67 s on 4 vCPUs (AMD EPYC)."]}}